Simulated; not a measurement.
{"formula": "YMg3", "space_group": "Fm-3m", "property": "plasma frequency and Fermi velocity", "method": {"name": "r²SCAN", "program": "The DFT code and BoltzTraP2 26.3.1", "known_error": "In our tests on 28 metals, its plasma frequencies missed the measured ones by 13% in the median and were mostly too high, most of all in the magnets Fe and FeSn, at 1.7 and 2.6 times the measured."}, "notes": ["BoltzTraP2 interpolated the bands from 195 irreducible k-points. The sums over the Fermi surface are at 300 K, without spin–orbit coupling. The plasma frequency is Drude's, unscreened. All electrons are taken to have one mean free path λ, which isn't calculated. Correlations that make electrons heavier are left out."], "caution": "The crystal's structure or ground state is in some doubt; see the notes after the results.", "structure": {"cell": {"a": 7.313}, "sites": [["Y", "4a", 0, 0, 0], ["Mg", "4b", 0.5, 0.5, 0.5], ["Mg", "8c", 0.25, 0.25, 0.25]], "relaxed_in": "r²SCAN", "starting_structure": "a calculated one from the Open Quantum Materials Database"}, "values": {"plasma_frequency_eV": 4.66, "rms_fermi_velocity_1e5_m_per_s": 6.78, "resistivity_times_mean_free_path_1e-16_ohm_m2": 15.5}, "ground_state": {"method": "r²SCAN", "program": "dft", "energy_above_hull_meV_per_atom": 0, "magnetic_order": "none"}, "notes_on_the_results": {"notes": ["On their own k-mesh, these sums have 0.44 states per eV and atom at the Fermi level.", "The remaining notes are on the crystal's structure and ground state.", "Learned potentials relaxed some other structures of this formula and put them higher, and DFT didn't calculate them, so one may still be lower."]}, "run_times": {"this_property": ["r²SCAN single point with band energies, 5 runs (4 atoms, 8×8×8 k-mesh): from 6 s (bands at 195 k-points) to 8 s (bands at 84 k-points) on 4 vCPUs (AMD EPYC), summing to 35 s.", "BoltzTraP2, band interpolation and Boltzmann transport, 3 runs (4 atoms, 3 bands): from 9 s (35 irreducible k-points) to 9 s (195 irreducible k-points) on 4 vCPUs, summing to 27 s.", "Together these used 4.1 vCPU-minutes."]}}